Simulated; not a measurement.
{"formula": "Ga4As3P", "space_group": "P-43m", "property": "point defect", "of": {"defect": "O on P's site"}, "method": {"name": "r²SCAN supercell at one k-point, searched from several starting structures in PBEsol, corrected for its size, and set against HSE06's band edges", "program": "VASP 6.6.1, with our DFT code for the band edges and the permittivity, and pydefect 0.10.1 for the correction", "known_error": "Twenty donors' levels were 0.15 eV from measured ones on average, but the seven deeper than 0.1 eV were 0.4 off and the worst 1.4; formation energies were 0.5 eV off for Schottky and Frenkel pairs, nearly all in halides, and a like calculation of neutral oxygen vacancies was 0.8 eV off."}, "notes": ["O₂ is taken as no richer than at 1000 K and 1 bar, and all else is at 0 K.", "The remaining notes are on the crystal's structure and ground state.", "The gap in r²SCAN is typically 20 to 30% too narrow, by our tests."], "caution": "Some of these results are doubtful; see the notes after them.", "values": {"host_band_gap_eV": 1.67, "stable_charges": [1, -1], "transition_levels": [{"charges": "+1/-1", "above_valence_band_eV": 1.02, "below_conduction_band_eV": 0.65}], "formation_energy_with_fermi_level_at_valence_band_top_eV": {"+1": 1.49, "0": 2.71, "-1": 3.52, "-2": 5.63}, "formation_energy_with_fermi_level_in_mid_gap_eV": 2.33, "growth_for_these_energies": {"favours_the_defect": "most", "chemical_potentials_from_elements_at_0_K_eV": {"O": -3.54, "P": -1.05}, "in_equilibrium_with": ["the phases into which the crystal would decompose, in its place", "solid GaAs from the Materials Project", "solid GaO from our own calculations"]}, "capture_of_a_carrier": {"charge_before": 0, "captures": "electron", "zero_phonon_line_eV": 0.86, "relaxation_energy_eV": 0.62, "mean_phonon_energy_meV": 7, "huang_rhys_factor": 88.9, "classical_barrier_to_nonradiative_capture_eV": 0.02, "emission_peak_if_radiative_eV": null, "emission_width_at_300_K_eV": null}}, "structure": {"cell": {"a": 5.611}, "sites": [["Ga", "4e", 0.2457, 0.2457, 0.2457], ["As", "3c", 0, 0.5, 0.5], ["P", "1a", 0, 0, 0]], "relaxed_in": "r²SCAN", "starting_structure": "an ordered model of a disordered alloy, made by putting other elements into a structure from the Materials Project or the Crystallography Open Database and relaxing it with the learned potential PET-OMat"}, "ground_state": {"method": "r²SCAN", "program": "our DFT code", "energy_above_hull_meV_per_atom": 5, "magnetic_order": "none"}, "notes_on_the_results": {"notes": ["Charges from +1 to −3 were calculated, in a supercell of 48 atoms whose images lie 9.7 Å apart. There, at one mean-value k-point, away from Γ, VASP relaxed 16 defect structures with PBEsol, and then, with r²SCAN, the best at each charge that the defect held. A relaxation stops, often at its first step in the second functional, once it is predicted to gain under 4 meV more in the first or 8 meV in the second, and that gain is counted. One that runs out of steps may have up to 50 meV left. The size correction (after Kumagai and Oba) uses a static permittivity of 12.9.", "Aligned by the mean electrostatic potential, HSE06's valence-band top lies 0.18 eV below r²SCAN's, and its conduction-band bottom 0.23 eV above r²SCAN's, whose gap is 1.26 eV with the supercell's settings. Unless it is said below, a deep level stays put while those edges move, so its depth changes by that edge's shift.", "The level (+1/−1) takes more than one electron at once (negative U), and there the charge 0 lies 0.20 eV higher.", "At a charge of +1, it has 3 Ga at 2.03 Å, where P had 4 Ga at 2.39 Å, and lies 0.4 Å off the site. At a charge of −1, it has 3 Ga at 1.95 to 2.04 Å, where P had 4 Ga at 2.39 Å, and lies 0.8 Å off the site, and one Ga atom has moved 1.0 Å towards the defect's site.", "These energies put the crystal 5 meV per atom above its competing phases of other formulas, which is within the functional's error, so it is taken as level with them, which narrows the chemical potentials' range or fixes them.", "At a charge of 0 the defect can capture an electron from the conduction-band bottom, which frees 0.86 eV. The atoms then move, by 10.2 amu^½ Å in mass-weighted distance, and give 0.62 eV to phonons, so the emission peaks at 0.24 eV. By the forces that set off that motion, the phonons' mean energy is 7 meV, and so the Huang–Rhys factor is 89. That makes the band 0.15 eV wide at half its height in the cold, and 0.42 eV at 300 K. The two states' parabolas cross 0.02 eV up, which is the classical barrier to capture without light. Any error in HSE06's gap passes into these energies. This capture is at the level (0/−1), 0.82 eV above the valence-band top and 0.86 eV below the conduction-band bottom. That isn't among the levels above, since the state at a charge of 0 misses being stable by 0.20 eV where it comes nearest. In that state, with one unpaired electron and 41% of the atoms' spin on four Ga, it has 4 Ga at 2.13 to 2.17 Å, where P had 4 Ga at 2.39 Å. Stiff modes rule the phonons' mean energy, so the Huang–Rhys factor is a lower bound. By these energies so much of what the capture frees goes to phonons that it would hardly give light, so its peak and width are only for information. In our tests in GaN, this method's emission peaks were 0.15 to 0.9 eV too low.", "With the Fermi level at the valence-band top, the formation energy is 7.94 eV at a charge of −3. By these runs that charge is never stable, and in a larger cell the defect may not keep it.", "At a charge of −2, where it isn't stable, the last carriers may be the band's own, which only so small a cell holds near the defect. Only the nearest neighbours are listed, so longer bonds may be left out."]}, "run_times": {"this_property": ["Our DFT code, r²SCAN single point (8 atoms, 54 k-points): 6 s on 4 vCPUs (AMD EPYC).", "Our DFT code, HSE06 single point with band energies (8 atoms, 5×5×5 k-mesh, bands at 2 k-points): 35 s on 16 vCPUs (AMD EPYC).", "Our DFT code, r²SCAN single point with band energies (8 atoms, 5×5×5 k-mesh, bands at 4 k-points): 7 s on 4 vCPUs (AMD EPYC).", "Our DFT code, r²SCAN DFPT Γ-point phonons, permittivity and Born charges with their ground state (8 atoms, 128 k-points, 432-point k-mesh for the density and further k-points of its own for the field's response): 66 s on 16 vCPUs (AMD EPYC).", "pydefect, finite-size charge corrections, 19 runs: 2 s each on 4 vCPUs, summing to 38 s.", "Its runs, timed or not, include those on the perfect crystal, and any on an element, but not those behind its hull of competing phases."]}}